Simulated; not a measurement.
{"series": "Scattering at the faces of Rh (fcc), with an ordered layer of O, with one on each of the face's smallest repeats", "what_changes": "the face", "about": "These values are gathered from the members' own records, and the series may have further members that aren't given here. A pair of members is compared in the methods that have both. The methods disagree on it if two put it in opposite orders, each by more than any stated margin, and it's otherwise too close to tell if one is within that margin. Signs are counted likewise. A percentage is null where the mean size is within the margin. Agreement between methods doesn't show that they're right.", "quantities": [{"quantity": "drift_lost", "methods_and_checks": ["Plane-wave PAW DFT in the DFT code gave the probabilities with which the face reflects each Bloch state at the Fermi level of a half-infinite crystal into each other one. Boltzmann's equation then gave what that costs a current along the face, with the crystal's own band velocities and one mean free path for all states. Nothing is fitted. Structures were relaxed in r²SCAN (with rVV10 under a sheet), in cells about 1 nm wide, but for steps and ordered layers. A learned potential first relaxed any defects and roughness, and annealed or melted any cover that was laid at random, which may have ordered. All methods share those structures. Faces and their endings were chosen by their geometry, and not by their energies. drift_lost is 0 for a face that keeps every electron's velocity along it, and 1 for a diffuse one, and it passes 1 where electrons are turned back. One minus it is the specularity that gives a thick film the same resistivity under Fuchs' boundary condition on this crystal's own Fermi surface. That isn't the one that the free-electron formula would fit, nor the share that keeps its wavevector. The added resistivity times the thickness is for one such face on a film that is much thicker than the mean free path, and doesn't depend on that path. Both are means over the current's directions in the face, unless one is named. A point defect's cross-section is the rise in drift_lost over the flat bare face's, times the area for each defect. The atoms are frozen. Left out are roughness on scales beyond the cell, any conduction by surface states or by a covering layer itself, collisions while an electron lingers at the face, and a thin film's own quantised bands. This method missed its lab check. The main method differed from 14 measured rises in resistivity of thin single-crystal films, of 6 elemental metals, by a factor of 1.8 on average (all too low), with a guessed roughness or cover and the other face diffuse. In the one magnet it was over fourfold too low. It differed from 12 measured effects of covering or roughening a face by a factor of 2.0 on average, and on differences between one metal's covers did hardly better than predicting none. Nearly all of those measurements are from one laboratory. No compound has a firm check. Earlier calculations of scattering at faces missed too. For adsorbates in eight small cells, a cutoff of 570 eV, a thicker slab and a denser self-consistent mesh each moved drift_lost by at most 1.5%, four times the summed k-points by at most 3% (but one bare face's by 7%), and a deeper and finer relaxation by at most 6%. Cells 1.5 times as wide moved it by at most 3% for four rough faces and by +13% for an oxidised one, and raised four lone adsorbates' cross-sections by 0 to 23%. A smearing of 0.2 eV can itself change a face's reflections. Quantum wave packets, in tight-binding models fitted to DFT, were run on wide unrelaxed films 4 to 10 nm thick, with a lifetime of 15 fs. Their rise over the bulk's resistivity was the following multiple of this model's for the same finite film: 1.07 to 1.4 for rough Cu(111) and Cu(100), 1.4 to 1.6 for rough Rh(111), 1.6 to 2.4 for rough Mo(100), 0.8 to 0.9 for flat Cu(111), 1.2 to 1.3 for flat Rh(111), and 1.6 to 1.9 for flat Mo(100). On flat Cu(100) they gave a rise of 2 to 4%, where this model gives under 0.5%."], "members": [{"member": "Rh(111)", "note": "It has one in each 6.2 Å². The layer's amount and order were imposed, and its stability wasn't tested. The layer was given the face's own period, so it can change no wavevector along it, as one with a moiré or with disorder could.", "r²SCAN": 0.518, "PBEsol": 0.516, "LAK": 0.531}, {"member": "Rh(100)", "note": "It has one in each 7.2 Å². The layer's amount and order were imposed, and its stability wasn't tested. The layer was given the face's own period, so it can change no wavevector along it, as one with a moiré or with disorder could.", "r²SCAN": 0.372, "PBEsol": 0.339, "LAK": 0.414}], "agreement": {"margin": 0.02, "all methods": {"on_each_member's_sign": {"agree": 2, "disagree": 0}, "on_each_pair's_order": {"agree": 1, "disagree": 0}}, "PBEsol against r²SCAN": {"on_each_member's_sign": {"agree": 2, "disagree": 0}, "on_each_pair's_order": {"agree": 1, "disagree": 0}, "mean_difference": -0.0175, "mean_absolute_difference_as_percent_of_the_mean_size": 3.9, "mean_absolute_difference_in_changes_between_members_as_percent_of_their_mean_size": 21.2}, "LAK against r²SCAN": {"on_each_member's_sign": {"agree": 2, "disagree": 0}, "on_each_pair's_order": {"agree": 1, "disagree": 0}, "mean_difference": 0.0275, "mean_absolute_difference_as_percent_of_the_mean_size": 6.2, "mean_absolute_difference_in_changes_between_members_as_percent_of_their_mean_size": 19.9}}}, {"quantity": "one face's added resistivity times the film's thickness, in µΩ cm nm", "methods_and_checks": ["Plane-wave PAW DFT in the DFT code gave the probabilities with which the face reflects each Bloch state at the Fermi level of a half-infinite crystal into each other one. Boltzmann's equation then gave what that costs a current along the face, with the crystal's own band velocities and one mean free path for all states. Nothing is fitted. Structures were relaxed in r²SCAN (with rVV10 under a sheet), in cells about 1 nm wide, but for steps and ordered layers. A learned potential first relaxed any defects and roughness, and annealed or melted any cover that was laid at random, which may have ordered. All methods share those structures. Faces and their endings were chosen by their geometry, and not by their energies. drift_lost is 0 for a face that keeps every electron's velocity along it, and 1 for a diffuse one, and it passes 1 where electrons are turned back. One minus it is the specularity that gives a thick film the same resistivity under Fuchs' boundary condition on this crystal's own Fermi surface. That isn't the one that the free-electron formula would fit, nor the share that keeps its wavevector. The added resistivity times the thickness is for one such face on a film that is much thicker than the mean free path, and doesn't depend on that path. Both are means over the current's directions in the face, unless one is named. A point defect's cross-section is the rise in drift_lost over the flat bare face's, times the area for each defect. The atoms are frozen. Left out are roughness on scales beyond the cell, any conduction by surface states or by a covering layer itself, collisions while an electron lingers at the face, and a thin film's own quantised bands. This method missed its lab check. The main method differed from 14 measured rises in resistivity of thin single-crystal films, of 6 elemental metals, by a factor of 1.8 on average (all too low), with a guessed roughness or cover and the other face diffuse. In the one magnet it was over fourfold too low. It differed from 12 measured effects of covering or roughening a face by a factor of 2.0 on average, and on differences between one metal's covers did hardly better than predicting none. Nearly all of those measurements are from one laboratory. No compound has a firm check. Earlier calculations of scattering at faces missed too. For adsorbates in eight small cells, a cutoff of 570 eV, a thicker slab and a denser self-consistent mesh each moved drift_lost by at most 1.5%, four times the summed k-points by at most 3% (but one bare face's by 7%), and a deeper and finer relaxation by at most 6%. Cells 1.5 times as wide moved it by at most 3% for four rough faces and by +13% for an oxidised one, and raised four lone adsorbates' cross-sections by 0 to 23%. A smearing of 0.2 eV can itself change a face's reflections. Quantum wave packets, in tight-binding models fitted to DFT, were run on wide unrelaxed films 4 to 10 nm thick, with a lifetime of 15 fs. Their rise over the bulk's resistivity was the following multiple of this model's for the same finite film: 1.07 to 1.4 for rough Cu(111) and Cu(100), 1.4 to 1.6 for rough Rh(111), 1.6 to 2.4 for rough Mo(100), 0.8 to 0.9 for flat Cu(111), 1.2 to 1.3 for flat Rh(111), and 1.6 to 1.9 for flat Mo(100). On flat Cu(100) they gave a rise of 2 to 4%, where this model gives under 0.5%."], "members": [{"member": "Rh(111)", "note": "It has one in each 6.2 Å². The layer's amount and order were imposed, and its stability wasn't tested. The layer was given the face's own period, so it can change no wavevector along it, as one with a moiré or with disorder could.", "r²SCAN": 2.69, "PBEsol": 2.7, "LAK": 2.75}, {"member": "Rh(100)", "note": "It has one in each 7.2 Å². The layer's amount and order were imposed, and its stability wasn't tested. The layer was given the face's own period, so it can change no wavevector along it, as one with a moiré or with disorder could.", "r²SCAN": 2.48, "PBEsol": 2.27, "LAK": 2.73}], "agreement": {"margin": 0.3, "all methods": {"on_each_member's_sign": {"agree": 2, "disagree": 0}, "on_each_pair's_order": {"agree": 0, "disagree": 0, "too_close_to_tell": 1}}, "PBEsol against r²SCAN": {"on_each_member's_sign": {"agree": 2, "disagree": 0}, "on_each_pair's_order": {"agree": 0, "disagree": 0, "too_close_to_tell": 1}, "mean_difference": -0.1, "mean_absolute_difference_as_percent_of_the_mean_size": 4.3, "mean_absolute_difference_in_changes_between_members_as_percent_of_their_mean_size": null}, "LAK against r²SCAN": {"on_each_member's_sign": {"agree": 2, "disagree": 0}, "on_each_pair's_order": {"agree": 0, "disagree": 0, "too_close_to_tell": 1}, "mean_difference": 0.155, "mean_absolute_difference_as_percent_of_the_mean_size": 6.0, "mean_absolute_difference_in_changes_between_members_as_percent_of_their_mean_size": null}}}]}